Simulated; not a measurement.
{"formula": "LuScN2", "space_group": "R-3m", "property": "relaxed structure and formation energy", "method": {"name": "r²SCAN", "program": "dft", "known_error": "On compounds other than oxides and halides in our tests, it missed measured formation enthalpies by 0.06 eV per atom and volumes by 1.6% on average. Its competing phases and elements may have used any of our builds. Put on one zero, their energies agreed within 0.13 meV per atom in nine of ten, but about one magnetic run in fifty ended in another state."}, "notes": ["A learned potential took the relaxation's first steps, and DFT finished it. No distortion of lower symmetry was looked for, except any that an order of spins or orbitals brings, so the crystal may be unstable against one.", "The hull is built from a list of measured and predicted phases of these elements, in the same method. Most of those were relaxed by a learned potential and then loosely by DFT, which in a few left the potential's cell as it was.", "In our tests the cohesive energies of 22 transition metals missed by 0.4 eV per atom on average, and a compound carries its elements' errors in proportion.", "The formation energy is relative to hcp Lu (ferromagnetic in r²SCAN, unlike the real metal; the moments lower that metal by about 25 meV per Lu atom), hcp Sc (ferromagnetic in r²SCAN, unlike the real metal; the moments lower that metal by about 40 meV per Sc atom) and N₂ molecules.", "Our list of phases has no other structure of this formula, so none was compared."], "caution": "Some of these results are doubtful; see the notes after them.", "structure": {"cell": {"a": 3.268, "c": 15.996}, "sites": [["Lu", "3a", 0, 0, 0], ["Sc", "3b", 0, 0, 0.5], ["N", "6c", 0, 0, 0.2473]], "relaxed_in": "r²SCAN", "before_relaxation": {"source": "a calculated one, made by putting other elements into a structure from the Materials Project or the Crystallography Open Database and relaxing it with the learned potential PET-OMat", "space_group": "R-3m", "cell": {"a": 3.28, "c": 16.073}, "sites": [["Lu", "3a", 0, 0, 0], ["Sc", "3b", 0, 0, 0.5], ["N", "6c", 0, 0, 0.2475]]}}, "values": {"formation_energy_eV_per_atom": -2.102, "energy_above_hull_meV_per_atom": 22, "cohesive_energy_eV_per_atom": 6.59, "band_gap_eV": 0.2, "gap_is_direct": false, "least_direct_gap_eV": 1.01, "density_g_per_cm3": 8.35, "volume_Å3_per_atom": 12.33, "magnetic_order": "none", "dimensions_of_bonding": 3, "is_polar": false, "nearest_neighbours_Å": {"Sc–N": 2.29, "Lu–N": 2.34}, "neighbours": {"Lu": "6 N at 2.34 Å, 6 Sc at 3.27 Å and 6 Lu at 3.27 Å [LuN₆ octahedron]", "Sc": "6 N at 2.29 Å, 6 Lu at 3.27 Å and 6 Sc at 3.27 Å [ScN₆ octahedron]", "N": "3 Sc at 2.29 Å and 3 Lu at 2.34 Å"}, "lowest_mixture_of_other_formulas": [{"formula": "LuN", "space_group": "Fm-3m", "share_of_atoms": 0.5, "formation_energy_eV_per_atom": -2.068, "structure_is_from": "the Materials Project"}, {"formula": "ScN", "space_group": "Fm-3m", "share_of_atoms": 0.5, "formation_energy_eV_per_atom": -2.18, "structure_is_from": "the Materials Project"}], "energy_above_that_mixture_meV_per_atom": 22}, "notes_on_the_results": {"notes": ["With a gap as narrow as this crystal's, r²SCAN can put the wrong valley lowest, as it does in Ge.", "Through its 6 N, Lu shares edges with 6 Lu and 6 Sc, and corners with 6 Sc. Through its 6 N, Sc shares edges with 6 Lu and 6 Sc, and corners with 6 Lu.", "No moments survive from a start with parallel spins.", "The band gap is indirect, from Γ to the zone-boundary point k = (0, 0.5, 1). The least direct gap lies at the zone-boundary point k = (0, 0.5, 1). Here k is in the reciprocal axes of the conventional cell.", "In r²SCAN, a gap as narrow as this crystal's is often half the real one, or less."]}, "run_times": {"relaxation_and_ground_state": ["r²SCAN single point, 4 runs (4 atoms): from 4 s (256 k-points, spin-polarised, light settings) to 6 s (864 k-points) on 4 vCPUs (Intel Xeon 6975P-C), summing to 19 s.", "r²SCAN relaxation (4 atoms, 392 k-points, 5 steps): 11 s on 4 vCPUs (Intel Xeon Platinum 8375C).", "r²SCAN single point with band energies, 2 runs (4 atoms, 500 k-points): 4 s (bands at 8 k-points) and 10 s (bands at 213 k-points) on 4 vCPUs.", "Together these used 2.9 vCPU-minutes."]}}